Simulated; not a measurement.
{"formula": "Ca3Zn4Si2", "space_group": "C2/m", "property": "relaxed structure and formation energy", "method": {"name": "r²SCAN", "program": "dft", "known_error": "On alloys and other crystals with few anions or none in our tests, it missed measured formation enthalpies by 0.05 eV per atom and volumes by 1.5% on average. Its competing phases and elements may have used any of our builds. Put on one zero, their energies agreed within 0.13 meV per atom in nine of ten, but about one magnetic run in fifty ended in another state."}, "notes": ["A learned potential took the relaxation's first steps, and DFT finished it. No distortion of lower symmetry was looked for, except any that an order of spins or orbitals brings, so the crystal may be unstable against one.", "The hull is built from a list of measured and predicted phases of these elements, in the same method. Most of those were relaxed by a learned potential and then loosely by DFT, which in a few left the potential's cell as it was.", "The states at the Fermi level are averaged over about 0.1 eV.", "A label such as Ca1 counts that element's sites, in the structure's order.", "The formation energy is relative to fcc Ca, hcp Zn and diamond Si.", "Our list of phases has no other structure of this formula, so none was compared."], "values": {"formation_energy_eV_per_atom": -0.434, "energy_above_hull_meV_per_atom": 25, "cohesive_energy_eV_per_atom": 2.82, "band_gap_eV": 0.0, "states_at_fermi_level_per_eV_per_atom": 0.3, "unenhanced_sommerfeld_coefficient_mJ_per_K2_per_mol_of_atoms": 0.7, "density_g_per_cm3": 3.85, "volume_Å3_per_atom": 21.01, "magnetic_order": "none", "dimensions_of_bonding": 3, "is_polar": false, "nearest_neighbours_Å": {"Zn–Si": 2.44, "Ca–Si": 3.12, "Ca–Zn": 3.14}, "neighbours": {"Ca1": "4 Si at 3.12 Å and 8 Zn (2 at 3.14, 4 at 3.15 and 2 at 3.23 Å)", "Ca2": "8 Zn at 3.15 to 3.29 Å and 4 Si (3 at 3.16 and 1 at 3.23 Å)", "Zn1": "2 Si at 2.46 Å, 1 Zn at 2.51 Å and 6 Ca at 3.14 to 3.19 Å", "Zn2": "1 Si at 2.44 Å, 2 Zn at 2.51 Å and 6 Ca at 3.15 to 3.29 Å", "Si": "3 Zn (1 at 2.44 and 2 at 2.46 Å) and 6 Ca (2 at 3.12, 3 at 3.16 and 1 at 3.23 Å)"}, "shortest_distances_of_other_pairs_Å": {"Ca–Ca": 3.96}, "lowest_mixture_of_other_formulas": [{"formula": "CaZnSi", "space_group": "P6_3/mmc", "share_of_atoms": 0.667, "formation_energy_eV_per_atom": -0.53, "structure_is_from": "the Materials Project"}, {"formula": "CaZn2", "space_group": "Imma", "share_of_atoms": 0.333, "formation_energy_eV_per_atom": -0.318, "structure_is_from": "the Materials Project"}], "energy_above_that_mixture_meV_per_atom": 25}, "structure": {"cell": {"a": 10.939, "b": 4.237, "c": 8.47, "beta": 105.61}, "sites": [["Ca", "2a", 0, 0, 0], ["Ca", "4i", 0.3303, 0, 0.3401], ["Zn", "4i", 0.0496, 0, 0.3826], ["Zn", "4i", 0.2789, 0, 0.9387], ["Si", "4i", 0.3926, 0, 0.7267]], "relaxed_in": "r²SCAN", "before_relaxation": {"source": "a calculated one from the Alexandria database", "space_group": "C2/m", "cell": {"a": 10.968, "b": 4.283, "c": 8.527, "beta": 106.46}, "sites": [["Ca", "2a", 0, 0, 0], ["Ca", "4i", 0.3283, 0, 0.3414], ["Zn", "4i", 0.0473, 0, 0.3808], ["Zn", "4i", 0.28, 0, 0.9394], ["Si", "4i", 0.3949, 0, 0.728]]}}, "notes_on_the_results": {"notes": ["The relaxed crystal is itself among the listed phases, one from Alexandria.", "No lower state came from starting with parallel spins.", "Its electrons could fill whole bands, but these overlap the next by at least 1.35 eV."]}, "run_times": {"relaxation_and_ground_state": ["The learned potential PET-MAD, first guess at the structure, which DFT may not use (9 atoms): 11 s on 4 vCPUs (Intel Xeon).", "r²SCAN single point, 2 runs (9 atoms): 12 s (200 k-points, light settings) and 14 s (60 k-points, spin-polarised) on 4 vCPUs (AMD EPYC).", "r²SCAN single point, 3 runs (9 atoms): from 8 s (200 k-points, spin-polarised, light settings) to 9 s (480 k-points) on 16 vCPUs (AMD EPYC), summing to 26 s.", "r²SCAN relaxation (9 atoms, 240 k-points, 5 steps): 12 s on 16 vCPUs (AMD EPYC).", "r²SCAN single point with band energies (9 atoms, 240 k-points, bands at 353 k-points): 11 s on 16 vCPUs (AMD EPYC).", "Together these used 16 vCPU-minutes."]}}